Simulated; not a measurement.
{"formula": "Zr3Co2IrGa3", "space_group": "P-62m", "property": "plasma frequency and Fermi velocity", "method": {"name": "r²SCAN", "program": "The DFT code and BoltzTraP2 26.3.1", "known_error": "In our tests on 28 metals, its plasma frequencies missed the measured ones by 13% in the median and were mostly too high, most of all in the magnets Fe and FeSn, at 1.7 and 2.6 times the measured."}, "notes": ["BoltzTraP2 interpolated the bands from 180 irreducible k-points. The sums over the Fermi surface are at 300 K, without spin–orbit coupling. The plasma frequency is Drude's, unscreened. All electrons are taken to have one mean free path λ, which isn't calculated. Correlations that make electrons heavier are left out.", "These are the figures of the magnetic order that is given, and can change much with that order.", "The remaining notes are on the crystal's structure and ground state.", "r²SCAN puts the magnetic metals Cr, Fe and Co too low in energy beside many of their compounds, so one that has been made can seem unstable, most of all where that element is among its competing phases.", "r²SCAN can give a metal moments that are too large, or that the real one lacks, and can choose the wrong order."], "values": {"plasma_frequency_eV": 2.73, "rms_fermi_velocity_1e5_m_per_s": 2.74, "resistivity_times_mean_free_path_1e-16_ohm_m2": 19.1, "lowest_plasma_frequency_eV": 2.32, "highest_plasma_frequency_eV": 3.39, "resistivity_times_mean_free_path_along_best_axis_1e-16_ohm_m2": 12.4, "resistivity_times_mean_free_path_along_worst_axis_1e-16_ohm_m2": 26.1}, "structure": {"cell": {"a": 7.037, "c": 3.387}, "sites": [["Zr", "3f", 0.4016, 0, 0], ["Co", "2d", "1/3", "2/3", 0.5], ["Ir", "1a", 0, 0, 0], ["Ga", "3g", 0.7253, 0, 0.5]], "relaxed_in": "r²SCAN", "starting_structure": "a calculated one from the Open Quantum Materials Database"}, "ground_state": {"method": "r²SCAN", "program": "dft", "energy_above_hull_meV_per_atom": 33, "magnetic_order": "antiferromagnetic"}, "notes_on_the_results": {"notes": ["The plasma frequency is 2.32 eV in the ab plane and 3.39 along c, with a root mean square of 2.73. On their own k-mesh, these sums have 0.61 states per eV and atom at the Fermi level.", "The resistivity times λ is 26.1 × 10⁻¹⁶ Ω m² in the ab plane and 12.4 along c, with a harmonic mean of 19.1."]}, "run_times": {"this_property": ["r²SCAN single point with band energies, 3 runs (9 atoms, 735 k-points, spin-polarised): from 23 s (bands at 72 k-points) to 42 s (bands at 320 k-points) on 16 vCPUs (AMD EPYC), summing to 91 s.", "BoltzTraP2, band interpolation and Boltzmann transport, 2 runs (9 atoms, 12 bands): 4 s (72 irreducible k-points) and 4 s (180 irreducible k-points) on 4 vCPUs (Intel Xeon).", "Together these used 25 vCPU-minutes."]}}